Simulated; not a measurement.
{"formula": "NaSr2YSe4", "space_group": "P2/m", "property": "effective masses", "method": {"name": "r²SCAN+rVV10 without spin–orbit coupling or phonons, as the bare bands' conductivity masses, averaged over each edge's carriers at 300 K", "program": "The DFT code and BoltzTraP2 26.3.1", "known_error": "In our tests against HSE06 with spin–orbit coupling, r²SCAN's mean masses were 8% off for the electrons of 12 semiconductors and 13% off for the holes of nine, which were mostly too light."}, "notes": ["A carrier's mass is the harmonic mean over directions.", "The distance to the next band is the least at one k-point, among the states within 0.1 eV of the edge.", "The remaining notes are on the crystal's structure and ground state.", "The gap in r²SCAN+rVV10 is typically 20 to 30% too narrow, by our tests."], "structure": {"cell": {"a": 7.341, "b": 4.275, "c": 7.392, "beta": 108.76}, "sites": [["Na", "1a", 0, 0, 0], ["Sr", "1e", 0.5, 0.5, 0], ["Sr", "1g", 0.5, 0, 0.5], ["Y", "1f", 0, 0.5, 0.5], ["Se", "2m", 0.2298, 0, 0.737], ["Se", "2n", 0.2359, 0.5, 0.2576]], "relaxed_in": "r²SCAN+rVV10", "starting_structure": "a calculated one from the Alexandria database"}, "values": {"electron_mass_mₑ": 0.45, "electron_masses_by_direction_mₑ": {"along b": 0.29, "along [101]": 0.34, "along [10−1]": 3.6}, "electron_density_of_states_mass_mₑ": 0.68, "effective_density_of_conduction_states_at_300_K_per_cm3": 1.4e+19, "conduction_bottom_at": "Γ", "distance_to_the_next_conduction_band_eV": 1.73, "hole_mass_mₑ": 0.98, "hole_masses_by_direction_mₑ": {"along b": 0.63, "at 3° from a": 1.1, "at 3° from the normal to the ab plane": 1.8}, "hole_density_of_states_mass_mₑ": 1.2, "effective_density_of_valence_states_at_300_K_per_cm3": 3.3e+19, "valence_top_at": "Γ", "distance_to_the_next_valence_band_eV": 0.01}, "ground_state": {"method": "r²SCAN+rVV10", "program": "dft", "energy_above_hull_meV_per_atom": 51, "magnetic_order": "none"}, "run_times": {"this_property": ["r²SCAN+rVV10 single point with band energies, 5 runs (8 atoms, 48 k-points): from 8 s (bands at 247 k-points) to 21 s (bands at 320 k-points) on 16 vCPUs (Intel Xeon), summing to 66 s.", "BoltzTraP2, band interpolation and Boltzmann transport (8 atoms, 5 bands, 550 irreducible k-points): 5 s on 4 vCPUs (AMD EPYC).", "Together these used 18 vCPU-minutes."]}}